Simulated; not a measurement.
{"material": "Nb₄N₅ on GaAs(110)", "family": "metallic compounds on III–V and II–VI semiconductors", "design": {"semiconductor": "GaAs", "face": "(110)", "contact": "Nb4N5"}, "name": "Nb₄N₅ on GaAs(110)", "semiconductor": "GaAs", "semiconductor_face": "(110)", "contact": "Nb4N5", "contact_structure": "relaxed from COD 1539323", "contact_space_group": "I4/m", "spin": "none, so any magnetic order is left out", "terminating_element": null, "segregated_element": null, "method": "Periodic cells of alternating semiconductor and contact, each with two interfaces and its own orientation of the contact, which takes the strain. The learned potential PET-MAD chose each cell's endings and arrangement. Our DFT code then relaxed all but the semiconductor's middle in r²SCAN (PAW, 480 eV). A barrier joins r²SCAN's Fermi level to the bulk's HSE06 band edges through the electrostatic potential in that middle, with spin–orbit coupling in the valence edge. It and the interface energy are means of the cell's two interfaces. The interface energy is against the bulk semiconductor and the strained contact, whose strain energy is the learned potential's, at the chemical potentials given, which are in the middle of any range that is left free, and against the pure element for any added atoms. That with no reservoir has each cell at the potentials that favour it least, of those that the two crystals allow. A relaxation has settled once its forces are under 0.12 eV/Å and the next step promises under 0.03 eV, or once they are under 0.35 eV/Å and two steps have gained under 0.03 eV.", "check_against_measurements": {"summary": "This method failed its comparison with measurements on such contacts. Against 47 published barriers of cleanly laid contacts on III–V crystals, nearly all pure metals and two on an antimony-covered face, it was 0.30 eV off (root mean square), and 0.19 eV too low on average. The difference between two contacts on one crystal was 0.22 eV off, which is worse than the 0.17 eV of predicting none, though the difference between two semiconductors under one metal did beat that. These compounds, the ordered alloys and interface energies are unchecked. So these values are this method's, and aren't known to be a real contact's.", "properties": {}}, "notes": ["with one cell, the barrier is that of the arrangement found, and another search could give a different one", "arsenic's chemical potential is against its layers as r²SCAN relaxed them, which lie much further apart than in grey arsenic", "every interface is clean and at 0 K; the search lets the outer 3 to 4 Å of each crystal mix, which for a reactive metal can take up most or all of the contact, as that may be only 11 Å thick", "the search is short and can miss the lowest arrangement, and the barriers have no image lowering or band bending", "the k-mesh is shifted to leave out the zone's centre, so states at a band's very edge aren't sampled; a negative barrier means that the Fermi level lies in the band, and its size is rough", "VASP supplied the band edges' small steps from the k-mesh to the true extrema, and the spin–orbit shift"], "electron_barrier_eV": 0.72, "hole_barrier_eV": 0.5, "hse06_band_gap_eV": 1.23, "interface_energy_J_per_m2": 1.59, "interface_energy_with_no_reservoir_J_per_m2": 1.85, "values_are": "means over the cells", "cells_without_a_result": 0, "barrier_standard_error_eV": 0.14, "barrier_standard_error_is": "from the 0.14 eV by which such a contact's cells usually scatter", "chemical_potentials_against_the_elements_eV": {"Ga": -0.45, "As": -0.45, "Nb": -1.39, "N": -1.11}, "cells": [{"contact_face": "(110)", "contact_strains_percent": [6.8, 2.3], "area_angstrom2": 68.2, "formula": "As39Ga39N43Nb36", "electron_barrier_eV": 0.72, "hole_barrier_eV": 0.5, "interface_energy_J_per_m2": 1.59, "rough_electron_barriers_at_the_semiconductors_upper_and_lower_faces_from_the_field_in_its_middle_eV": [0.79, 0.65], "k_mesh": [6, 2, 1], "largest_force_eV_per_angstrom": 0.103, "relaxation_settled": true, "thickest_mixed_layer_angstrom": 0.0, "contact_atoms": 79, "contact_atoms_over_3.6_angstrom_from_the_semiconductors": 57, "structure_from_the_learned_potential": {"lattice_angstrom": [[0.0, 5.671, 0.0], [-12.029, 0.0, 0.0], [3.73, -2.308, 40.559]], "species": ["Nb", "Nb", "Nb", "N", "N", "N", "Nb", "Nb", "N", "Nb", "N", "N", "Nb", "Nb", "Nb", "N", "N", "N", "Nb", "Nb", "N", "Nb", "N", "N", "Ga", "As", "Ga", "Ga", "As", "As", "As", "As", "As", "Ga", "Ga", "Ga", "Ga", "Ga", "Ga", "As", "As", "As", "Ga", "As", "Ga", "As", "Ga", "As", "Ga", "As", "Ga", "As", "Ga", "As", "Ga", "As", "Ga", "As", "Ga", "As", "Ga", "As", "Ga", "As", "Ga", "As", "Ga", "As", "Ga", "As", "Ga", "As", "Ga", "As", "Ga", "As", "Ga", "As", "Ga", "As", "Ga", "As", "Ga", "As", "As", "As", "As", "Ga", "Ga", "Ga", "Ga", "As", "Ga", "Ga", "As", "As", "As", "Ga", "As", "Ga", "Ga", "As", "N", "N", "N", "Nb", "Nb", "Nb", "N", "Nb", "N", "N", "N", "Nb", "Nb", "N", "N", "N", "Nb", "Nb", "Nb", "N", "N", "N", "Nb", "Nb", "Nb", "N", "N", "N", "Nb", "Nb", "Nb", "N", "N", "N", "Nb", "Nb", "Nb", "N", "N", "N", "N", "N", "N", "Nb", "Nb", "Nb", "N", "N", "N", "Nb", "Nb", "Nb", "N", "N", "N"], "cartesian_positions_angstrom": [[-7.61, 3.337, -17.162], [-11.705, 1.491, -16.976], [-3.72, 5.382, -16.965], [-5.7, 4.409, -16.944], [-9.728, 2.614, -16.93], [-1.715, 0.715, -16.825], [-10.538, 4.533, -15.95], [-6.377, 0.704, -15.994], [-4.464, 1.61, -15.924], [-2.582, 2.566, -15.843], [-0.456, 3.502, -15.758], [-8.485, 5.365, -15.731], [-9.37, 1.63, -15.29], [-5.277, 3.516, -15.188], [-1.227, 5.607, -15.021], [-7.297, 2.485, -15.129], [-3.248, 4.445, -15.004], [-11.238, 0.639, -14.926], [-0.025, 2.404, -14.175], [-7.846, 4.196, -14.2], [-6.058, 5.249, -14.169], [-4.143, 0.393, -14.12], [-9.962, 3.191, -14.081], [-2.073, 1.606, -13.837], [-5.578, 2.566, -12.246], [-0.252, 4.371, -12.233], [-2.158, 2.718, -12.065], [-10.06, 3.271, -12.0], [-3.942, 4.416, -11.962], [-7.829, 4.145, -11.697], [-10.07, 1.423, -10.209], [-5.922, 1.443, -10.032], [-2.032, 1.383, -10.011], [-0.045, 5.654, -10.041], [-7.966, 5.804, -9.939], [-4.004, 5.611, -9.876], [-10.025, 2.786, -8.09], [-1.982, 2.823, -8.021], [-6.025, 2.848, -8.022], [-12.01, 4.235, -8.043], [-8.041, 4.268, -8.014], [-3.995, 4.2, -7.936], [0.0, 0.0, -6.015], [-2.005, 1.418, -6.015], [-8.019, 0.0, -6.015], [-10.024, 1.418, -6.015], [-4.01, 0.0, -6.015], [-6.015, 1.418, -6.015], [-10.024, 2.835, -4.01], [0.0, 4.253, -4.01], [-6.015, 2.835, -4.01], [-8.019, 4.253, -4.01], [-2.005, 2.835, -4.01], [-4.01, 4.253, -4.01], [-8.019, 0.0, -2.005], [-10.024, 1.418, -2.005], [-4.01, 0.0, -2.005], [-6.015, 1.418, -2.005], [0.0, 0.0, -2.005], [-2.005, 1.418, -2.005], [-6.015, 2.835, 0.0], [-8.019, 4.253, 0.0], [-2.005, 2.835, 0.0], [-4.01, 4.253, 0.0], [-10.024, 2.835, 0.0], [-12.029, 4.253, 0.0], [-4.01, 0.0, 2.005], [-6.015, 1.418, 2.005], [0.0, 0.0, 2.005], [-2.005, 1.418, 2.005], [-8.019, 0.0, 2.005], [-10.024, 1.418, 2.005], [-2.005, 2.835, 4.01], [-4.01, 4.253, 4.01], [-10.024, 2.835, 4.01], [-12.029, 4.253, 4.01], [-6.015, 2.835, 4.01], [-8.019, 4.253, 4.01], [0.0, 0.0, 6.015], [-2.005, 1.418, 6.015], [-8.019, 0.0, 6.015], [-10.024, 1.418, 6.015], [-4.01, 0.0, 6.015], [-6.015, 1.418, 6.015], [-0.018, 4.244, 7.984], [-7.991, 4.244, 8.024], [-4.028, 4.265, 8.05], [-10.003, 2.846, 8.004], [-2.036, 2.851, 8.031], [-6.013, 2.801, 8.043], [-0.08, 5.773, 9.894], [-9.994, 1.299, 9.91], [-3.997, 5.687, 10.067], [-7.954, 5.587, 10.085], [-2.066, 1.5, 10.09], [-5.992, 1.426, 10.091], [-0.022, 4.31, 11.774], [-10.177, 2.734, 11.814], [-8.025, 4.051, 12.085], [-5.811, 2.853, 12.127], [-2.074, 3.003, 12.112], [-3.965, 4.619, 12.28], [-10.947, 1.787, 13.349], [-2.205, 2.391, 14.054], [-6.19, 0.468, 14.224], [-4.331, 1.495, 14.216], [-11.798, 3.626, 14.258], [-8.098, 5.37, 14.376], [-10.077, 4.499, 14.376], [-10.918, 0.785, 14.893], [-0.837, 5.202, 15.086], [-8.832, 1.433, 15.223], [-4.908, 3.267, 15.104], [-2.904, 4.018, 15.202], [-6.797, 2.2, 15.32], [-3.658, 0.366, 15.917], [-7.662, 4.236, 15.96], [-11.722, 2.413, 15.997], [-5.558, 5.096, 16.058], [-1.761, 1.258, 15.983], [-9.657, 3.248, 16.192], [-2.382, 3.223, 16.937], [-6.439, 1.299, 17.02], [-10.441, 5.171, 17.062], [-0.294, 4.265, 17.074], [-4.402, 2.323, 17.046], [-8.614, 0.452, 17.243], [-5.21, 4.127, 17.976], [-1.22, 0.382, 17.921], [-9.275, 2.244, 18.047], [-1.988, 2.139, 18.745], [-10.015, 4.032, 18.871], [-5.976, 0.222, 18.814], [-4.05, 1.375, 18.943], [-0.036, 3.256, 18.976], [-8.041, 5.105, 19.008], [-4.872, 3.273, 19.84], [-0.862, 5.178, 19.786], [-8.848, 1.357, 19.91], [-2.77, 4.048, 19.864], [-10.814, 0.272, 19.96], [-6.792, 2.15, 19.887], [-5.633, 5.112, 20.783], [-1.614, 1.345, 20.718], [-9.634, 3.204, 20.843], [-3.582, 0.252, 20.724], [-11.55, 2.148, 20.837], [-7.584, 4.025, 20.8], [-4.371, 2.17, 21.664], [-0.349, 4.043, 21.678], [-8.385, 0.213, 21.73], [-6.394, 1.383, 21.865], [-2.381, 3.218, 21.823], [-10.48, 5.17, 21.935], [-7.19, 3.118, 22.717], [-3.167, 4.988, 22.633], [-11.214, 1.235, 22.72]]}, "structure_relaxed_in_r2scan": {"lattice_angstrom": [[0.0, 5.671, 0.0], [-12.029, 0.0, 0.0], [3.828, -2.376, 40.583]], "species": ["Nb", "Nb", "Nb", "N", "N", "N", "Nb", "Nb", "N", "Nb", "N", "N", "Nb", "Nb", "Nb", "N", "N", "N", "Nb", "Nb", "N", "Nb", "N", "N", "Ga", "As", "Ga", "Ga", "As", "As", "As", "As", "As", "Ga", "Ga", "Ga", "Ga", "Ga", "Ga", "As", "As", "As", "Ga", "As", "Ga", "As", "Ga", "As", "Ga", "As", "Ga", "As", "Ga", "As", "Ga", "As", "Ga", "As", "Ga", "As", "Ga", "As", "Ga", "As", "Ga", "As", "Ga", "As", "Ga", "As", "Ga", "As", "Ga", "As", "Ga", "As", "Ga", "As", "Ga", "As", "Ga", "As", "Ga", "As", "As", "As", "As", "Ga", "Ga", "Ga", "Ga", "As", "Ga", "Ga", "As", "As", "As", "Ga", "As", "Ga", "Ga", "As", "N", "N", "N", "Nb", "Nb", "Nb", "N", "Nb", "N", "N", "N", "Nb", "Nb", "N", "N", "N", "Nb", "Nb", "Nb", "N", "N", "N", "Nb", "Nb", "Nb", "N", "N", "N", "Nb", "Nb", "Nb", "N", "N", "N", "Nb", "Nb", "Nb", "N", "N", "N", "N", "N", "N", "Nb", "Nb", "Nb", "N", "N", "N", "Nb", "Nb", "Nb", "N", "N", "N"], "cartesian_positions_angstrom": [[-7.646, 3.414, -17.231], [-11.705, 1.641, -16.893], [-3.751, 5.448, -17.004], [-5.734, 4.399, -16.967], [-9.761, 2.794, -16.921], [-1.734, 0.801, -16.832], [-10.612, 4.772, -16.14], [-6.326, 0.692, -15.958], [-4.437, 1.718, -15.843], [-2.645, 2.673, -15.876], [-0.378, 3.588, -15.746], [-8.571, 5.403, -15.667], [-9.359, 1.68, -15.306], [-5.262, 3.646, -15.184], [-1.197, 5.673, -15.089], [-7.321, 2.544, -15.194], [-3.22, 4.562, -15.014], [-11.215, 0.635, -14.866], [0.073, 2.421, -14.197], [-7.776, 4.269, -14.201], [-6.11, 5.314, -14.016], [-4.29, 0.403, -14.066], [-9.893, 3.003, -13.929], [-1.97, 1.715, -13.92], [-5.642, 2.548, -12.222], [-0.227, 4.339, -12.215], [-2.155, 2.746, -12.107], [-10.04, 3.213, -11.924], [-3.995, 4.366, -11.947], [-7.848, 4.137, -11.675], [-10.076, 1.395, -10.17], [-5.936, 1.447, -10.002], [-2.037, 1.402, -10.044], [-0.065, 5.649, -10.046], [-7.962, 5.783, -9.923], [-4.003, 5.625, -9.899], [-10.038, 2.791, -8.08], [-1.988, 2.822, -8.03], [-6.019, 2.859, -8.01], [-12.026, 4.239, -8.041], [-8.042, 4.26, -7.999], [-3.992, 4.218, -7.947], [0.0, 0.0, -6.015], [-2.005, 1.418, -6.015], [-8.019, 0.0, -6.015], [-10.024, 1.418, -6.015], [-4.01, 0.0, -6.015], [-6.015, 1.418, -6.015], [-10.024, 2.835, -4.01], [0.0, 4.253, -4.01], [-6.015, 2.835, -4.01], [-8.019, 4.253, -4.01], [-2.005, 2.835, -4.01], [-4.01, 4.253, -4.01], [-8.019, 0.0, -2.005], [-10.024, 1.418, -2.005], [-4.01, 0.0, -2.005], [-6.015, 1.418, -2.005], [0.0, 0.0, -2.005], [-2.005, 1.418, -2.005], [-6.015, 2.835, 0.0], [-8.019, 4.253, 0.0], [-2.005, 2.835, 0.0], [-4.01, 4.253, 0.0], [-10.024, 2.835, 0.0], [-12.029, 4.253, 0.0], [-4.01, 0.0, 2.005], [-6.015, 1.418, 2.005], [0.0, 0.0, 2.005], [-2.005, 1.418, 2.005], [-8.019, 0.0, 2.005], [-10.024, 1.418, 2.005], [-2.005, 2.835, 4.01], [-4.01, 4.253, 4.01], [-10.024, 2.835, 4.01], [-12.029, 4.253, 4.01], [-6.015, 2.835, 4.01], [-8.019, 4.253, 4.01], [0.0, 0.0, 6.015], [-2.005, 1.418, 6.015], [-8.019, 0.0, 6.015], [-10.024, 1.418, 6.015], [-4.01, 0.0, 6.015], [-6.015, 1.418, 6.015], [-0.02, 4.244, 7.98], [-7.982, 4.245, 8.013], [-4.027, 4.26, 8.047], [-10.002, 2.858, 7.993], [-2.031, 2.849, 8.033], [-6.006, 2.795, 8.052], [-0.068, 5.774, 9.88], [-9.986, 1.296, 9.873], [-4.007, 5.689, 10.058], [-7.934, 5.609, 10.058], [-2.069, 1.487, 10.088], [-5.985, 1.459, 10.127], [-0.039, 4.282, 11.755], [-10.169, 2.747, 11.757], [-8.044, 4.056, 11.991], [-5.828, 2.9, 12.219], [-2.064, 2.953, 12.137], [-3.948, 4.618, 12.278], [-10.868, 1.748, 13.286], [-2.023, 2.4, 14.091], [-6.195, 0.332, 14.022], [-4.399, 1.233, 14.079], [-11.798, 3.587, 14.234], [-8.016, 5.273, 14.342], [-10.012, 4.438, 14.414], [-10.836, 0.733, 14.79], [-0.74, 5.137, 15.05], [-8.757, 1.326, 15.221], [-4.724, 3.134, 15.13], [-2.78, 4.041, 15.213], [-6.674, 2.099, 15.194], [-3.528, 0.375, 15.864], [-7.547, 4.145, 15.89], [-11.646, 2.356, 15.947], [-5.465, 5.086, 15.902], [-1.644, 1.161, 15.866], [-9.584, 3.198, 16.145], [-2.293, 3.172, 16.905], [-6.361, 1.246, 16.948], [-10.373, 5.165, 17.08], [-0.158, 4.24, 17.119], [-4.367, 2.427, 17.133], [-8.596, 0.419, 17.236], [-5.059, 4.109, 17.942], [-1.117, 0.335, 17.913], [-9.165, 2.208, 18.032], [-1.933, 2.027, 18.672], [-9.854, 3.987, 18.839], [-5.743, 0.228, 18.649], [-3.915, 1.282, 18.89], [0.08, 3.231, 18.965], [-7.932, 5.123, 18.969], [-4.753, 3.197, 19.975], [-0.833, 5.126, 19.85], [-8.669, 1.373, 19.942], [-2.637, 4.029, 19.914], [-10.72, 0.285, 20.009], [-6.664, 2.178, 19.85], [-5.552, 5.073, 20.7], [-1.472, 1.334, 20.654], [-9.55, 3.197, 20.868], [-3.486, 0.272, 20.787], [-11.351, 2.174, 20.724], [-7.617, 3.979, 20.783], [-4.225, 2.244, 21.705], [-0.247, 4.085, 21.695], [-8.291, 0.178, 21.708], [-6.133, 1.189, 21.682], [-2.208, 3.219, 21.906], [-10.426, 5.19, 22.0], [-7.111, 3.101, 22.656], [-3.044, 4.988, 22.662], [-11.13, 1.289, 22.721]]}}], "notes_on_the_results": {"notes": ["the search could add or remove atoms at the chemical potentials given, as if from a reservoir, and the interface energy includes what that gained; had the two crystals been their only source, with pure elements left over, the same cells would give 1.85 J/m², or less if those elements reacted in turn", "the calculated gap is 0.2 to 0.4 eV narrower than the measured one"]}, "run_times": ["structure search with the learned potential PET-MAD (157 atoms): 904 s on 16 vCPUs (AMD EPYC).", "r²SCAN relaxation in our DFT code (157 atoms): 2,458 s on 16 vCPUs (Intel Xeon).", "r²SCAN single point in our DFT code (157 atoms): 632 s on 16 vCPUs (AMD EPYC)."]}